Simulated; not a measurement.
{"formula": "K4BiH", "space_group": "Cmcm", "property": "spin–orbit splittings at the band edges", "method": {"name": "r²SCAN with spin–orbit coupling", "program": "dft", "known_error": "In our tests on 11 semiconductors with no atom heavier than tellurium, r²SCAN's split-off energies were typically 5% under the measured ones (in Carrier and Wei, arXiv:cond-mat/0403409), while its gaps are usually too narrow, and its spin splittings have had only one test against measurement (Sakano et al., arXiv:1205.3005)."}, "notes": ["The bands, and so the gap, were made self-consistent with spin–orbit coupling, with no atom moved.", "The crystal has an inversion, which with time reversal keeps every level twofold, so no band's spins are split.", "Coordinates of k are in the reciprocal axes of the conventional cell.", "The remaining notes are on the crystal's structure and ground state.", "Without spin–orbit coupling, the gap in r²SCAN+rVV10 of a compound of Pb, Bi or Po can be far wider than the real one, as it is in PbTe and Bi₂Te₃.", "With spin–orbit coupling a gap in r²SCAN+rVV10 is usually too narrow, so it needn't be nearer the real one than the gap without."], "values": {"r²SCAN_gap_without_the_coupling_eV": 1.27, "r²SCAN_gap_with_the_coupling_eV": 1.03, "valence_top_at": "near k = (0, 0.96, 0.44)", "conduction_bottom_at": "Γ", "valence_spin_splitting_meV": 0, "valence_spin_splitting_coefficient_α_eV_Å": 0, "conduction_spin_splitting_meV": 0, "conduction_spin_splitting_coefficient_α_eV_Å": 0}, "structure": {"cell": {"a": 5.888, "b": 18.529, "c": 7.576}, "sites": [["K", "4a", 0, 0, 0], ["K", "4c", 0, 0.425, 0.25], ["K", "8f", 0, 0.1919, 0.0053], ["Bi", "4c", 0, 0.6268, 0.25], ["H", "4c", 0, 0.9039, 0.25]], "relaxed_in": "r²SCAN+rVV10", "starting_structure": "a calculated one from the Alexandria database"}, "ground_state": {"method": "r²SCAN+rVV10", "program": "dft", "energy_above_hull_meV_per_atom": 17, "magnetic_order": "none"}, "notes_on_the_results": {"notes": ["Without the coupling, neither edge is a threefold level that lies clear of the other bands, so no split-off energy is given."]}, "run_times": {"this_property": ["r²SCAN single point, 2 runs (12 atoms): 7 s (24 k-points) and 10 s (120 k-points) on 4 vCPUs (AMD EPYC).", "r²SCAN single point with band energies (12 atoms, 24 k-points, bands at 49 k-points): 9 s on 16 vCPUs (Intel Xeon).", "r²SCAN single point with band energies, 3 runs (12 atoms, 24 k-points): from 18 s (bands at 6 k-points) to 21 s (bands at 22 k-points) on 4 vCPUs (Intel Xeon), summing to 59 s.", "r²SCAN+SOC single point with band energies (12 atoms, 24 k-points, with a search for the band edges over many further k-points): 8 s on 16 vCPUs (AMD EPYC).", "Together these used 9.6 vCPU-minutes."]}}